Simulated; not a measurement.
{"material": "amorphous Sc₀.₉La₀.₁O₀.₉₁N₀.₃₉ on GaN", "family": "amorphous insulators on GaN and silicon carbide", "design": {"channel": "GaN", "host": "Sc", "guest": "La", "share": 0.1, "nitrogen": 0.3}, "what": "one cell of amorphous Sc₀.₉La₀.₁O₀.₉₁N₀.₃₉", "formula": "La5Sc41N18O42", "method": "Quenched from the melt with the learned potential PET-MAD, which also gave the vibrations, and relaxed with its cell in r²SCAN (our DFT code). The gap with vibrations is from one snapshot, so its difference from the gap at rest is noisy. A gap is at Γ. It passes over one filled level for every 20 anions, and up to as many empty ones that are spread over fewer than ten atoms. The optical permittivity is from r²SCAN in VASP.", "check_against_measurements": {"summary": "Barriers for holes were compared with 18 photoemission values from three groups, mostly of simple oxides on GaN. A change of insulator within one group's values was 0.63 eV off, against 1.03 eV for predicting no change, but among the metal oxides alone it was hardly better than predicting no change. Barriers for electrons failed the same check (1.6 eV off, no better than no change), and oxynitrides, the interface's own dipole and the other properties are unchecked.", "properties": {"barrier for holes": {"bar": "missed, with an error in a change of 0.63 eV, where 0.5 was allowed and predicting no change gives 1.03", "least_change_taken_as_resolved": "0.65 eV"}}, "failed": {"barrier for electrons": "an error in a change of 1.63 eV, against a bar of 0.50 and 1.60 for predicting no change"}}, "known_limit": "Against 12 measured cases on GaN and SiC, ten of this method's conduction edges were within about 0.8 eV, as often high as low. MgO's was about 3 eV too low, and that of an oxide of Al and Ti 1.5 eV too high. So a change in the barrier for electrons between insulators was no better than predicting none.", "caveats": ["By our own rule, a cell is partly crystallised if its cations' strongest Bragg peak is over half a perfect crystal's. Glassy ones have 0.15 to 0.4 of it, and some lie between.", "The hybrid's gaps of these glasses can miss those of real films by about 2 eV either way. Silica's is 9.9 eV against a measured 8.9 (Afanas'ev and Stesmans, 2000), and MgO's barriers on GaN are 2.3 eV for holes and 0.1 for electrons, against a measured 1.2 and 2.8 (Supardan and colleagues, 2019)."], "quench_ps": 13.8, "partly_crystallised": false, "gap_ev": {"r2scan": 2.854, "hse06": 3.698, "dielectric_dependent_pbe0": 3.965, "dielectric_dependent_pbe0_with_vibrations": 3.755}, "cations": {"La": {"anions_around": 6.2, "median_bond_angstrom": 2.471}, "Sc": {"anions_around": 5.488, "median_bond_angstrom": 2.128}}, "largest_force_left_ev_angstrom": 0.057, "structure_from_learned_potential": {"lattice_angstrom": [[11.239, 0.0, 0.0], [0.0, 11.239, 0.0], [0.0, 0.0, 11.239]], "sites_fractional": [["O", 0.1142, 0.7403, 0.2313], ["Sc", 0.0923, 0.4674, 0.2243], ["O", 0.9832, 0.2154, 0.3693], ["Sc", 0.8745, 0.0634, 0.0743], ["O", 0.9903, 0.1227, 0.886], ["O", 0.1627, 0.3033, 0.2424], ["Sc", 0.8136, 0.6516, 0.7486], ["Sc", 0.6763, 0.8214, 0.0358], ["Sc", 0.6856, 0.7843, 0.4851], ["Sc", 0.5763, 0.3048, 0.3477], ["Sc", 0.4189, 0.8313, 0.5053], ["La", 0.8445, 0.1734, 0.5302], ["Sc", 0.1344, 0.2993, 0.4331], ["N", 0.5352, 0.4288, 0.5126], ["O", 0.7048, 0.2457, 0.2266], ["O", 0.4753, 0.9144, 0.6672], ["Sc", 0.4773, 0.5612, 0.6628], ["N", 0.5715, 0.6625, 0.0958], ["O", 0.8063, 0.6791, 0.3922], ["Sc", 0.3316, 0.2635, 0.1918], ["O", 0.5517, 0.9353, 0.4396], ["O", 0.329, 0.604, 0.4998], ["Sc", 0.4398, 0.0146, 0.0908], ["La", 0.9164, 0.8551, 0.3021], ["O", 0.6173, 0.4761, 0.265], ["O", 0.8074, 0.3188, 0.6853], ["N", 0.8696, 0.4625, 0.8883], ["Sc", 0.3386, 0.0224, 0.7026], ["O", 0.8734, 0.5446, 0.6077], ["Sc", 0.1944, 0.6822, 0.3984], ["Sc", 0.6697, 0.0534, 0.8697], ["Sc", 0.7131, 0.4382, 0.5817], ["O", 0.1223, 0.532, 0.0616], ["Sc", 0.5899, 0.5889, 0.9141], ["O", 0.234, 0.8799, 0.7669], ["O", 0.3416, 0.0237, 0.9317], ["N", 0.1136, 0.7683, 0.5368], ["O", 0.5354, 0.1314, 0.9804], ["Sc", 0.2252, 0.6823, 0.0977], ["Sc", 0.6372, 0.0492, 0.303], ["Sc", 0.9422, 0.2873, 0.9556], ["N", 0.6354, 0.1674, 0.4599], ["Sc", 0.8621, 0.3199, 0.2591], ["Sc", 0.1967, 0.4889, 0.5832], ["O", 0.733, 0.7009, 0.9052], ["Sc", 0.2056, 0.9067, 0.227], ["O", 0.0134, 0.0445, 0.6283], ["La", 0.1337, 0.9871, 0.9254], ["N", 0.7356, 0.0441, 0.7001], ["N", 0.7392, 0.7797, 0.6564], ["La", 0.2349, 0.4721, 0.8859], ["N", 0.9125, 0.4978, 0.2229], ["O", 0.8087, 0.7465, 0.1472], ["Sc", 0.4622, 0.5399, 0.387], ["N", 0.9522, 0.2267, 0.1236], ["O", 0.7782, 0.959, 0.9703], ["O", 0.9598, 0.781, 0.7774], ["N", 0.1106, 0.5047, 0.4071], ["N", 0.4696, 0.1627, 0.7116], ["N", 0.4519, 0.6667, 0.8184], ["Sc", 0.6258, 0.2558, 0.0676], ["N", 0.3219, 0.8447, 0.0913], ["N", 0.4851, 0.148, 0.2379], ["O", 0.0877, 0.9825, 0.353], ["O", 0.3211, 0.8276, 0.3472], ["O", 0.0399, 0.9831, 0.1185], ["Sc", 0.4595, 0.7653, 0.2076], ["Sc", 0.8594, 0.9137, 0.6629], ["Sc", 0.967, 0.432, 0.7195], ["Sc", 0.1202, 0.7393, 0.7238], ["N", 0.6467, 0.517, 0.7395], ["O", 0.5616, 0.6974, 0.348], ["Sc", 0.3924, 0.1924, 0.8835], ["Sc", 0.3633, 0.8096, 0.8983], ["O", 0.8017, 0.0117, 0.2294], ["Sc", 0.3682, 0.0895, 0.3828], ["O", 0.349, 0.6088, 0.2075], ["Sc", 0.5865, 0.0562, 0.5992], ["O", 0.2141, 0.6966, 0.9166], ["O", 0.8201, 0.9219, 0.4779], ["O", 0.555, 0.8908, 0.9054], ["Sc", 0.4945, 0.4964, 0.1327], ["Sc", 0.4217, 0.2972, 0.5918], ["O", 0.2303, 0.1447, 0.7844], ["Sc", 0.0724, 0.1394, 0.2302], ["O", 0.4181, 0.3943, 0.2699], ["N", 0.0772, 0.3323, 0.6022], ["Sc", 0.7035, 0.6284, 0.2455], ["O", 0.3384, 0.43, 0.6913], ["O", 0.1143, 0.5567, 0.7247], ["O", 0.0776, 0.3414, 0.8473], ["O", 0.7585, 0.215, 0.9474], ["Sc", 0.7165, 0.3752, 0.8412], ["O", 0.3012, 0.9868, 0.529], ["O", 0.3293, 0.3077, 0.0144], ["O", 0.2623, 0.0808, 0.2148], ["Sc", 0.9184, 0.5345, 0.4257], ["Sc", 0.5818, 0.7953, 0.7467], ["La", 0.9183, 0.6097, 0.0286], ["N", 0.3122, 0.2403, 0.4523], ["N", 0.5822, 0.4132, 0.9869], ["O", 0.8119, 0.386, 0.4321], ["Sc", 0.1242, 0.9473, 0.5215], ["O", 0.5669, 0.9144, 0.1696], ["O", 0.5316, 0.7113, 0.5769], ["Sc", 0.0772, 0.1939, 0.7299]]}, "structure_after_r2scan": {"lattice_angstrom": [[11.14, -0.008, -0.056], [-0.008, 11.34, 0.021], [-0.056, 0.021, 11.204]], "sites_fractional": [["O", 0.1107, 0.7413, 0.2315], ["Sc", 0.0959, 0.4614, 0.2253], ["O", 0.9841, 0.2136, 0.3711], ["Sc", 0.8732, 0.0662, 0.0693], ["O", 0.9904, 0.1246, 0.8878], ["O", 0.1659, 0.2991, 0.2466], ["Sc", 0.8176, 0.6558, 0.7486], ["Sc", 0.6728, 0.8249, 0.0335], ["Sc", 0.6864, 0.7829, 0.4832], ["Sc", 0.5777, 0.3071, 0.3485], ["Sc", 0.419, 0.8318, 0.5051], ["La", 0.8453, 0.1797, 0.5333], ["Sc", 0.1372, 0.2955, 0.4357], ["N", 0.5361, 0.429, 0.5116], ["O", 0.7059, 0.2494, 0.2269], ["O", 0.4792, 0.913, 0.6647], ["Sc", 0.4757, 0.5603, 0.6614], ["N", 0.5694, 0.6626, 0.0949], ["O", 0.8082, 0.6802, 0.3905], ["Sc", 0.3335, 0.2613, 0.1899], ["O", 0.5442, 0.9397, 0.4338], ["O", 0.3289, 0.6012, 0.5022], ["Sc", 0.4365, 0.0157, 0.0918], ["La", 0.9142, 0.8569, 0.2984], ["O", 0.6163, 0.4793, 0.2666], ["O", 0.8081, 0.3223, 0.6873], ["N", 0.8725, 0.4646, 0.8889], ["Sc", 0.3418, 0.0193, 0.7027], ["O", 0.8738, 0.547, 0.6071], ["Sc", 0.1938, 0.6825, 0.4004], ["Sc", 0.6637, 0.0594, 0.8651], ["Sc", 0.7149, 0.4424, 0.5827], ["O", 0.1243, 0.5297, 0.0643], ["Sc", 0.5894, 0.5888, 0.9146], ["O", 0.2393, 0.8775, 0.7674], ["O", 0.3292, 0.0334, 0.9401], ["N", 0.1156, 0.7701, 0.5374], ["O", 0.5316, 0.1306, 0.979], ["Sc", 0.2229, 0.6822, 0.1009], ["Sc", 0.6385, 0.0507, 0.3026], ["Sc", 0.9447, 0.2879, 0.9559], ["N", 0.6314, 0.168, 0.46], ["Sc", 0.8635, 0.3199, 0.2601], ["Sc", 0.1994, 0.4857, 0.584], ["O", 0.725, 0.7076, 0.8981], ["Sc", 0.2041, 0.9058, 0.2277], ["O", 0.0133, 0.044, 0.6295], ["La", 0.1282, 0.9812, 0.9228], ["N", 0.7381, 0.0444, 0.6988], ["N", 0.7399, 0.7803, 0.6554], ["La", 0.238, 0.4754, 0.8866], ["N", 0.913, 0.498, 0.2242], ["O", 0.8074, 0.7482, 0.1437], ["Sc", 0.4612, 0.5398, 0.3854], ["N", 0.9551, 0.2283, 0.1241], ["O", 0.7715, 0.9631, 0.9674], ["O", 0.963, 0.7841, 0.7776], ["N", 0.1117, 0.5025, 0.4077], ["N", 0.4777, 0.1572, 0.7162], ["N", 0.4474, 0.6622, 0.8186], ["Sc", 0.6222, 0.254, 0.0683], ["N", 0.3193, 0.8436, 0.0918], ["N", 0.4887, 0.1502, 0.2328], ["O", 0.0862, 0.9813, 0.3534], ["O", 0.32, 0.823, 0.3474], ["O", 0.0388, 0.9828, 0.117], ["Sc", 0.4593, 0.7667, 0.209], ["Sc", 0.8594, 0.9163, 0.6606], ["Sc", 0.9678, 0.433, 0.7198], ["Sc", 0.123, 0.7374, 0.7245], ["N", 0.6467, 0.5176, 0.7403], ["O", 0.5628, 0.6974, 0.3489], ["Sc", 0.3873, 0.1935, 0.8831], ["Sc", 0.363, 0.8047, 0.9002], ["O", 0.8017, 0.0154, 0.2248], ["Sc", 0.3756, 0.0876, 0.3853], ["O", 0.3491, 0.6082, 0.2089], ["Sc", 0.5882, 0.0526, 0.5969], ["O", 0.2095, 0.6944, 0.9178], ["O", 0.8139, 0.922, 0.4744], ["O", 0.5436, 0.8897, 0.9045], ["Sc", 0.4935, 0.4954, 0.1327], ["Sc", 0.4281, 0.2936, 0.5939], ["O", 0.2341, 0.1448, 0.7737], ["Sc", 0.0733, 0.1376, 0.2322], ["O", 0.4181, 0.3925, 0.2693], ["N", 0.074, 0.3307, 0.6018], ["Sc", 0.703, 0.6292, 0.2438], ["O", 0.3409, 0.4239, 0.692], ["O", 0.1166, 0.556, 0.7217], ["O", 0.0811, 0.3409, 0.8472], ["O", 0.7574, 0.216, 0.9485], ["Sc", 0.7165, 0.3771, 0.8431], ["O", 0.302, 0.9857, 0.5284], ["O", 0.3325, 0.3126, 0.0143], ["O", 0.266, 0.0776, 0.2191], ["Sc", 0.9187, 0.5343, 0.4234], ["Sc", 0.5827, 0.7924, 0.7476], ["La", 0.9191, 0.6071, 0.0325], ["N", 0.3171, 0.2356, 0.4572], ["N", 0.5852, 0.414, 0.9894], ["O", 0.8113, 0.3851, 0.4324], ["Sc", 0.1242, 0.9478, 0.5225], ["O", 0.5655, 0.9134, 0.1687], ["O", 0.531, 0.711, 0.5785], ["Sc", 0.0777, 0.1951, 0.7311]]}, "run_times": ["r²SCAN and HSE06 on the channel's crystal in our DFT code (4 atoms): 11 s on 16 vCPUs (Intel Xeon).", "melt, quench and vibrations of the glass with PET-MAD, 6 runs (106 atoms): 1,883 to 1,983 s each on 4 vCPUs (AMD EPYC).", "r²SCAN relaxation of the glass in our DFT code, 6 runs (106 atoms): 200 to 492 s each on 16 vCPUs (AMD EPYC, Intel Xeon).", "levels of the glass in our DFT code, once with HSE06 and twice with dielectric-dependent PBE0, 6 runs (106 atoms): 253 to 581 s each on 16 vCPUs (AMD EPYC, Intel Xeon).", "melt and quench of the insulator on the channel with PET-MAD, 10 runs (291 atoms): 718 to 1,603 s each on 16 vCPUs (AMD EPYC, Intel Xeon).", "r²SCAN relaxation of the stack in our DFT code, 10 runs (381 atoms): 400 to 1,155 s each on 16 vCPUs (AMD EPYC, Intel Xeon)."]}